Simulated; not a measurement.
{"formula": "Y2PdAg", "space_group": "P4/mmm", "property": "relaxed structure and formation energy", "method": {"name": "r²SCAN", "program": "dft", "known_error": "On alloys and other crystals with few anions or none in our tests, it missed measured formation enthalpies by 0.05 eV per atom and volumes by 1.5% on average. Its competing phases and elements may have used any of our builds. Put on one zero, their energies agreed within 0.13 meV per atom in nine of ten, but about one magnetic run in fifty ended in another state."}, "notes": ["A learned potential took the relaxation's first steps, and DFT finished it. No distortion of lower symmetry was looked for, except any that an order of spins or orbitals brings, so the crystal may be unstable against one.", "The hull is built from a list of measured and predicted phases of these elements, in the same method. Most of those were relaxed by a learned potential and then loosely by DFT, which in a few left the potential's cell as it was.", "In our tests the cohesive energies of 22 transition metals missed by 0.4 eV per atom on average, and a compound carries its elements' errors in proportion.", "The states at the Fermi level are averaged over about 0.1 eV.", "The formation energy is relative to hcp Y (ferromagnetic in r²SCAN, unlike the real metal; the moments lower that metal by about 40 meV per Y atom), fcc Pd (ferromagnetic in r²SCAN, unlike the real metal; the moments lower that metal by about 10 meV per Pd atom) and fcc Ag.", "Our list of phases has no other structure of this formula, so none was compared."], "values": {"formation_energy_eV_per_atom": -0.6, "energy_above_hull_meV_per_atom": 22, "cohesive_energy_eV_per_atom": 4.4, "band_gap_eV": 0.0, "states_at_fermi_level_per_eV_per_atom": 0.71, "unenhanced_sommerfeld_coefficient_mJ_per_K2_per_mol_of_atoms": 1.68, "density_g_per_cm3": 7.2, "volume_Å3_per_atom": 22.61, "magnetic_order": "none", "dimensions_of_bonding": 3, "is_polar": false, "nearest_neighbours_Å": {"Y–Pd": 3.04, "Y–Ag": 3.13}, "neighbours": {"Y": "4 Pd at 3.04 Å, 4 Ag at 3.13 Å and 5 Y (1 at 3.42 and 4 at 3.55 Å)", "Pd": "8 Y at 3.04 Å, 4 Pd at 3.55 Å and 2 Ag at 3.58 Å", "Ag": "8 Y at 3.13 Å, 4 Ag at 3.55 Å and 2 Pd at 3.58 Å"}, "lowest_mixture_of_other_formulas": [{"formula": "YAg", "space_group": "Pm-3m", "share_of_atoms": 0.5, "formation_energy_eV_per_atom": -0.323, "structure_is_from": "the Materials Project"}, {"formula": "YPd", "space_group": "Cmcm", "share_of_atoms": 0.5, "formation_energy_eV_per_atom": -0.921, "structure_is_from": "the Materials Project"}], "energy_above_that_mixture_meV_per_atom": 22}, "structure": {"cell": {"a": 3.553, "c": 7.164}, "sites": [["Y", "2g", 0, 0, 0.2388], ["Pd", "1c", 0.5, 0.5, 0], ["Ag", "1d", 0.5, 0.5, 0.5]], "relaxed_in": "r²SCAN", "before_relaxation": {"source": "a calculated one from the Alexandria database", "space_group": "P4/mmm", "cell": {"a": 3.57, "c": 7.227}, "sites": [["Y", "2g", 0, 0, 0.2402], ["Pd", "1c", 0.5, 0.5, 0], ["Ag", "1d", 0.5, 0.5, 0.5]]}}, "notes_on_the_results": {"notes": ["No lower state came from starting with parallel or opposed spins."]}, "run_times": {"relaxation_and_ground_state": ["The learned potential PET-MAD, first guess at the structure, which DFT may not use (4 atoms): 12 s on 4 vCPUs (AMD EPYC).", "r²SCAN single point, 12 runs: from 5 s (4 atoms, 400 k-points, light settings) to 16 s (8 atoms, 196 k-points, spin-polarised, light settings) on 4 vCPUs (AMD EPYC), summing to 1.9 min.", "r²SCAN relaxation (4 atoms, 432 k-points, 6 steps): 10 s on 4 vCPUs (AMD EPYC).", "r²SCAN relaxation (4 atoms, 2,366 k-points, 6 steps): 13 s on 16 vCPUs (AMD EPYC).", "r²SCAN single point with band energies (4 atoms, 486 k-points, bands at 234 k-points): 14 s on 4 vCPUs (AMD EPYC).", "Together these used 14 vCPU-minutes."]}}